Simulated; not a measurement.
{"title": "Diffusion of Ca through Ti₃SiC₂, by Si vacancies", "series": ["Ca in conducting carbides, on a non-metal's site", "Guests in Ti₃SiC₂, on the Si site"], "method": "Plane-wave PAW DFT in our DFT code, in a neutral periodic cell of the ideal crystal, of fixed size, at 0 K, with no zero-point energy or spin–orbit coupling. The learned potential PET-OMat-S 1.0 proposed starting structures, and gives none of the values. r²SCAN relaxed them with quicker settings: a 2×2×2 k-mesh, a smearing of 0.2 eV, coarser grids, larger cores for a host's late metals, and plane waves that fade out around 390 eV. r²SCAN's energies are single points at those structures, on a 6×6×4 mesh (interpolated from a coarser one) with that cutoff at 390 eV and a search for lower electronic and magnetic states, and are extrapolated from a smearing of 0.1 eV to none. PBEsol, RPBE and optB86b-vdW gave single points on the coarse mesh, with spin only where r²SCAN has moments and with those structures stretched to each one's own lattice, and take r²SCAN's correction for the mesh.", "search": "The potential found 5 forms and tried 25 paths between them. r²SCAN then made 6 relaxations, screened the saddles that could matter by single points, and made 4 climbing-image elastic bands, from bent starts. No saddle's vibrations were calculated. The search allows one vacancy, within 6.1 Å of the guest, and at most one host atom on a wrong site, so it leaves out clusters of vacancies. This is diffusion through the perfect lattice, while in a real film grain boundaries are often much faster.", "definitions": "The migration barrier is the highest saddle of the lowest path found on which the guest can travel without end, over the defect's lowest form. The pair has to travel as a whole, so the vacancy must also get round the guest, or leave it and come back. A binding energy is positive where the two attract. The activation energies are the highest saddle over the lone guest on its site, with and without the cost of making the vacancy, and hold at low temperature while few guests are paired. But where a vacancy costs less than the binding energy, most guests on these sites are paired in equilibrium, so the one with equilibrium vacancies counts from the pair, and equals the migration barrier. Clusters aren't allowed for. A guest that prefers another sort of site has to pay that difference too. A removed host atom joins its own pure element (hexagonal close-packed Ti; diamond-cubic Si; diamond), so energies for different sites aren't for one equilibrium. A relaxation volume is by how much the defect would swell the crystal at a fixed shape (which the bulk modulus also assumes), and directions are on the conventional cell's three axes.", "known_errors": "Against measurements, the main method's activation energies with equilibrium vacancies, taken at a pure element's chemical potential or midway between the two and not at these records' narrower limits, were 51% off on average (2.25 eV, and at worst 101% too high, for Mo in MoSi₂) for 10 cases in TiC, ZrC, NbC, NiAl, MoSi₂, TiSi₂, CoSi₂ and TiN, and 9 were too high. That misses our mark for the values. The other functionals erred alike. The cell's size and the search's limits explain a part. The rest, which wasn't tested, is probably that real samples are off stoichiometry, and diffuse by clusters of defects or along boundaries. So diffusion in a real film may be many decades faster. The barrier wasn't checked apart from the other terms. In tests, a final mesh 1.6 times as dense moved 9 barriers by 0.01 eV on average (0.4% of their size, and 0.03 eV at most), and 21 vacancies' formation energies by 0.03 eV on average (1.4% of their size, and 0.13 eV at most). Cells of twice the size moved 14 barriers by 0.09 eV on average (3.0% of their size, and 0.39 eV at most), and 12 vacancies' formation energies by 0.07 eV on average (2.3% of their size, and 0.29 eV at most). VASP in our DFT code's place moved 7 barriers by 0.01 eV on average (0.3% of their size, and 0.02 eV at most), and 4 vacancies' formation energies by 0.01 eV on average (0.3% of their size, and 0.02 eV at most). The search can miss a lower path or form. Of 53 routes that a test searched again, twice as hard and with other potentials, 4 ended with a saddle or a resting form over 0.1 eV lower, and 2 with one that much higher, by up to 23% of the barrier. Binding energies are less sure in proportion. The denser mesh moved 7 of them by 0.03 eV on average (9% of their size, and 0.06 eV at most), and the larger cells moved 10 by 0.04 eV (10%, and 0.14 eV at most).", "host": {"name": "Ti₃SiC₂", "structure": "layered MAX phase", "space_group": "P6_3/mmc (194)", "r²SCAN lattice constants, Å": [3.067, 3.067, 17.681], "r²SCAN bulk modulus, GPa": 193, "supercell": "192 sites, at least 12.27 Å from their images", "formation energy, eV per atom": {"r²SCAN": -0.97, "PBEsol": -0.93, "RPBE": -0.86, "optB86b-vdW": -0.93}, "r²SCAN mean Bader charges, e": {"Ti": 1.62, "Si": -1.04, "C": -1.92}}, "values": {"migration barrier, eV": {"r²SCAN": 0.87, "PBEsol": 0.99, "RPBE": 0.86, "optB86b-vdW": 0.94}, "vacancy's formation energy, eV": {"against pure Si": {"r²SCAN": 2.04, "PBEsol": 2.48, "RPBE": 1.96, "optB86b-vdW": 2.3}}, "activation energy with equilibrium vacancies, eV": {"against pure Si": {"r²SCAN": 3.02, "PBEsol": 3.54, "RPBE": 2.9, "optB86b-vdW": 3.32}}, "binding energy of the lowest pair, eV": {"r²SCAN": -0.1, "PBEsol": -0.08, "RPBE": -0.08, "optB86b-vdW": -0.08}, "activation energy at a fixed concentration of vacancies, eV": {"r²SCAN": 0.97, "PBEsol": 1.06, "RPBE": 0.94, "optB86b-vdW": 1.02}, "r²SCAN binding energy of a pair 5.31 Å apart, eV": -0.1, "the path's highest hop that moves the guest": {"in which": "the guest moves 2.96 Å", "its top over the lowest pair, eV": {"r²SCAN": 0.85, "PBEsol": 0.79, "RPBE": 0.78, "optB86b-vdW": 0.81}}, "directions": "That barrier is for travel within the (0 0 1) plane or any equivalent. No way in all three dimensions was established. A vacancy that goes further than 6.1 Å from the guest wasn't tried, and might open more directions at that barrier.", "agreement": "r²SCAN, PBEsol, RPBE and optB86b-vdW put the migration barrier from 0.86 to 0.99 eV, a spread of 15% of r²SCAN's value."}, "rates": {"about": "Each is log₁₀ of a rate in s⁻¹, as ν exp(−E/kT) with that functional's energy. ν is 4 THz, the frequency in a sine-shaped well of the limiting hop's r²SCAN height, length and mass. That leaves out the entropy and the number of equivalent hops, which can add two or more decades, and an error of 0.1 eV is 0.75 decades at 400 °C.", "one pair's passages over the highest saddle": {"100 °C": {"r²SCAN": 0.8, "PBEsol": -0.7, "RPBE": 0.9, "optB86b-vdW": -0.1}, "400 °C": {"r²SCAN": 6.1, "PBEsol": 5.2, "RPBE": 6.1, "optB86b-vdW": 5.5}, "800 °C": {"r²SCAN": 8.5, "PBEsol": 8.0, "RPBE": 8.5, "optB86b-vdW": 8.2}}}, "the lowest form, in r²SCAN": {"form": "The guest is on a site of Si, 0.01 Å from its centre. Empty site: Si (5.3 Å from the guest).", "guest's nearest atoms' distances, Å": {"Ti": [2.8, 2.81, 2.82, 2.82, 2.82, 2.82], "Si": [3.05, 3.06, 3.07, 3.07, 3.09, 3.1], "C": [3.61, 3.61, 3.62, 3.62, 3.63, 3.63]}, "guest's Bader charge, e": 0.92, "guest's Bader volume, Å³": 13.2, "guest's moment, μB": 0.0, "relaxation volume, Å³": 10.2, "atoms around the guest (x y z from it, Å)": "Ti 0.00 -1.84 2.11; Ti 0.00 -1.84 -2.12; Ti -1.60 0.94 2.12; Ti 1.60 0.94 2.12; Ti 1.60 0.94 -2.12; Ti -1.60 0.94 -2.12; Si 3.05 0.12 0.00; Si -3.05 0.14 0.00; Si -1.64 2.60 0.00; Si 1.63 2.60 0.00; Si -1.41 -2.75 0.00; Si 1.42 -2.75 0.00"}, "the highest saddle, in r²SCAN": {"on a hop in which": "an atom of Si moves 3.08 Å", "that atom's nearest atoms' distances, Å": {"Si": [2.37], "Ti": [2.51, 2.51, 2.8, 2.8, 2.86, 2.87]}, "guest's nearest atoms' distances, Å": {"Ti": [2.81, 2.81, 2.81, 2.81, 2.84, 2.84], "Si": [2.97, 3.01, 3.06, 3.07, 3.1], "C": [3.59, 3.59, 3.64, 3.64, 3.64, 3.64]}, "guest's Bader charge, e": 0.92, "guest's Bader volume, Å³": 13.6, "guest's moment, μB": 0.06, "relaxation volume, Å³": 13.0, "atoms around the guest (x y z from it, Å)": "Ti -1.53 0.97 -2.15; Ti -1.53 0.97 2.15; Ti 0.05 -1.83 -2.13; Ti 0.05 -1.83 2.13; Ti 1.64 0.95 -2.12; Ti 1.64 0.95 2.12; Si -1.66 2.47 0.00; Si -1.37 -2.67 0.00; Si 1.46 -2.69 0.00; Si 3.07 0.11 0.00; Si 1.61 2.64 0.00"}, "path": {"about": "Energies here are r²SCAN's with the quicker settings, over form A, which is the lowest with the final ones. These hops can be repeated without end, and each round advances the guest by 2.66 Å along [2 1 0] on average.", "forms": {"A": {"energy, eV": 0.0, "form": "The guest is on a site of Si, 0.01 Å from its centre. Empty site: Si (5.3 Å from the guest)."}, "B": {"energy, eV": 0.21, "form": "The guest is on a site of Si, 0.06 Å from its centre. Empty site: Si (3.0 Å from the guest)."}, "C": {"energy, eV": 0.01, "form": "The guest is on a site of Si, 0.03 Å from its centre. Empty site: Si (5.3 Å from the guest)."}}, "hops": [{"from": "A", "to": "B", "in which": "an atom of Si moves 2.85 Å", "top, eV": 0.77}, {"from": "B", "to": "C", "in which": "an atom of Si moves 3.08 Å", "top, eV": 0.88}, {"from": "C", "to": "B", "in which": "an atom of Si moves 3.08 Å", "top, eV": 0.88}, {"from": "B", "to": "B", "in which": "the guest moves 2.96 Å", "top, eV": 0.86}, {"from": "B", "to": "A", "in which": "an atom of Si moves 2.85 Å", "top, eV": 0.77}]}, "run_times": ["r²SCAN relaxation of the perfect supercell, in our DFT code (192 atoms): 189 s on 16 vCPUs (AMD EPYC).", "r²SCAN single points at the full cutoff, on the fine mesh with a search for lower electronic states, and on the coarse mesh, in our DFT code, 2 runs (191 to 192 atoms): 1,131 to 1,144 s each on 32 vCPUs (AMD EPYC, Intel Xeon).", "single points in PBEsol, RPBE, optB86b-vdW, in our DFT code, 2 runs (191 to 192 atoms): 349 to 435 s each on 8 vCPUs (AMD EPYC, Intel Xeon).", "relaxations of a reference crystal or molecule in each functional, in our DFT code, 10 runs (2 to 12 atoms): 4 to 38 s each on 8 vCPUs (AMD EPYC, Intel Xeon 6975P-C).", "a search for forms and paths with the learned potential PET-OMat-S 1.0, which only proposes structures (191 atoms): 707 s on 8 vCPUs (AMD EPYC).", "a stretch of the search for the lowest path, which is many r²SCAN relaxations and elastic bands, in our DFT code (191 atoms): 158 s on one H100.", "r²SCAN single points at the full cutoff, on the fine mesh with a search for lower electronic states, and on the coarse mesh, in our DFT code, 5 runs (191 to 192 atoms): 57 to 158 s each on one H100.", "single points in PBEsol, RPBE, optB86b-vdW, in our DFT code, 2 runs (191 to 192 atoms): 13 to 80 s each on one H100.", "a search for single sites' forms with the learned potential PET-OMat-S 1.0, which only proposes structures, 2 runs (191 to 192 atoms): 74 to 1,335 s each on 4 vCPUs (AMD EPYC, Intel Xeon).", "r²SCAN relaxations of one site, in our DFT code, 2 runs (191 to 192 atoms): 210 to 220 s each on 8 vCPUs (AMD EPYC, AMD EPYC 9755)."]}